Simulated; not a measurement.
{"material": "amorphous Al₅₉Ti₂₉Zr₁₂ oxide", "nominal_atomic_percent": {"Al": 21.81, "O": 63.03, "Ti": 10.72, "Zr": 4.44}, "how_its_cells_were_made": "The learned potential PET-MAD-S 1.6 cooled 6 melts of about 101 atoms (starting temperature 3100 to 3500 K) at 67 to 77 K/ps, with its pressure corrected to DFT's, to 45% of their starting temperature, and then to 300 K in a few ps. VASP, in r²SCAN+rVV10 without spin, then relaxed each glass's atoms and volume at 0 K. Springs kept the hot anions from pairing. So fast a quench leaves more disorder than a real glass has, and the composition may really crystallise or unmix.", "cell": "Number 1 of 6. One cell's values scatter about the glass's.", "atoms_in_the_cell": {"Al": 22, "O": 63, "Ti": 11, "Zr": 4}, "structure": {"method": "A learned potential's quench, last relaxed in r²SCAN+rVV10 by our DFT code.", "cubic_cell_side_angstrom": 10.389, "positions_angstrom": {"Al": [[4.81, 5.81, 7.15], [3.17, 0.17, 7.66], [9.52, 4.16, 2.41], [3.72, 4.36, 9.63], [4.1, 0.47, 4.64], [6.29, 4.41, 4.96], [8.43, 6.14, 3.51], [2.62, 9.08, 0.24], [0.33, 6.39, 4.98], [1.63, 5.06, 1.19], [2.38, 0.43, 2.14], [5.48, 9.05, 9.68], [1.36, 2.8, 3.85], [8.49, 9.11, 4.07], [3.16, 8.09, 3.27], [7.28, 1.9, 8.2], [7.67, 8.22, 1.25], [6.61, 5.86, 9.72], [5.58, 10.02, 2.54], [4.64, 1.19, 10.09], [6.27, 4.06, 2.11], [7.26, 1.3, 5.05]], "O": [[2.99, 4.25, 7.98], [3.0, 2.97, 4.65], [1.43, 1.02, 3.53], [0.29, 4.22, 7.91], [7.33, 0.91, 6.76], [5.79, 10.36, 0.65], [9.31, 5.64, 6.16], [6.68, 8.98, 8.4], [1.86, 7.22, 4.32], [0.91, 1.02, 1.15], [8.74, 7.05, 1.99], [5.88, 5.35, 0.97], [7.5, 3.09, 5.19], [7.85, 4.58, 2.65], [3.97, 0.57, 2.86], [8.17, 3.2, 0.22], [10.21, 4.59, 0.89], [8.68, 0.54, 4.28], [3.63, 6.39, 2.73], [6.19, 2.34, 1.83], [10.04, 2.69, 3.13], [7.22, 9.13, 2.71], [5.87, 0.51, 4.31], [3.28, 5.63, 0.45], [4.17, 6.67, 5.4], [9.02, 7.84, 7.6], [0.98, 9.03, 10.01], [5.17, 5.22, 8.9], [1.79, 3.94, 10.16], [3.8, 2.71, 10.3], [9.01, 8.82, 0.29], [8.29, 5.5, 9.43], [2.23, 1.55, 8.29], [5.26, 4.31, 3.52], [0.01, 2.19, 9.54], [2.21, 9.13, 7.37], [6.48, 6.52, 7.21], [3.26, 6.71, 7.6], [0.81, 6.69, 8.96], [3.45, 9.16, 4.77], [9.96, 10.01, 8.03], [7.64, 8.89, 5.75], [6.03, 2.1, 9.38], [3.61, 1.08, 6.22], [8.05, 0.68, 9.24], [7.13, 5.97, 4.73], [0.94, 7.22, 6.54], [1.95, 4.18, 2.76], [9.21, 7.5, 4.54], [4.92, 4.39, 6.07], [4.0, 8.12, 10.21], [10.01, 9.3, 2.88], [0.6, 2.63, 5.61], [6.39, 7.58, 0.16], [8.75, 0.86, 1.4], [4.48, 10.31, 8.77], [1.77, 5.01, 5.77], [1.06, 6.72, 1.52], [10.0, 5.26, 3.74], [3.07, 0.43, 0.39], [8.33, 3.25, 7.92], [4.73, 8.43, 2.36], [2.16, 9.0, 2.0]], "Ti": [[9.94, 0.84, 2.84], [4.57, 6.78, 1.17], [7.9, 7.01, 6.25], [8.05, 9.59, 7.54], [0.03, 8.09, 1.45], [7.27, 1.72, 0.54], [9.46, 4.14, 9.57], [1.62, 5.65, 7.69], [1.82, 2.15, 10.07], [2.78, 7.79, 5.98], [0.43, 8.28, 8.07]], "Zr": [[9.88, 0.28, 10.01], [3.42, 5.02, 4.26], [2.4, 2.88, 6.59], [9.39, 3.71, 6.32]]}}, "density": {"method": "The volume that VASP's r²SCAN+rVV10 gave after the learned potential's quench.", "known_error": "It was 4% from the measured density (root mean square) in 45 oxide glasses and dense films.", "g_per_cm3": 3.69}, "thermal_conductivity": {"method": "Calculated by the harmonic theory of Allen and Feldman, in r²SCAN+rVV10 without spin, by our plane-wave PAW DFT code. That relaxed the cell's atoms again at its volume, to 0.003 eV/Å, and found its force constants by perturbation theory, at 500 eV and Γ. They were interpolated to 4×4×4 wavevectors, with the long-ranged forces of the Born charges. A mode's diffusivity sums its couplings to the others by the heat flux, and we gave that sum's delta function a Gaussian's standard deviation of 1.4 meV, which is four spacings of the lower half of the modes. The modes have Bose–Einstein statistics, and the structure is frozen at every temperature. Anharmonicity, the long free paths of sound waves, any electrons' heat and a film's interfaces are left out.", "known_error": "It usually reads low, and it failed its check on films. For about 55 bulk oxide glasses at room temperature, it gave a median 0.8 of the measured value, and 0.65 to 1.1 for eight in ten. About a quarter of those were measured as diffusivities, which we multiplied by our own heat capacities. For 19 oxide and nitride films the median was 0.8 too, but that range was 0.5 to 1.6, and it predicted the changes between one laboratory's films no better than assuming none. In–Zn and In–Ga–Zn oxides read 0.45 to 0.75, and no oxide of Hf or Zr could be checked. Other temperatures are nearly unchecked, and the cold values can be much lower still, as Si₃N₄'s was at 100 K.", "at_300_k_w_per_m_k": 1.26, "along_x_y_and_z_at_300_k_w_per_m_k": [1.3, 1.25, 1.24], "by_temperature_w_per_m_k": {"100 K": 0.498, "150 K": 0.775, "200 K": 0.989, "250 K": 1.15, "300 K": 1.26, "400 K": 1.41, "500 K": 1.5, "600 K": 1.55}}, "dielectric_response": {"method": "Perturbation theory in r²SCAN+rVV10 by our DFT code, on a shifted 2×2×2 mesh, with the ions' part from the harmonic modes at Γ. One soft mode can dominate that part in a cell.", "known_error": "These weren't themselves checked against measurements. In 356 oxide cells both constants were a median 2% above those of a method in VASP, whose static constant erred by about 25% against measured oxides. That one was 1.6 to 1.8 times too high for five of nine films with much La or Zr, and only 0.4 to 0.6 of the four highest measured constants, those of Nb₂O₅, SrTa₂O₆, LaLuO₃ and a bismuth borate.", "electronic_dielectric_constant": 3.81, "static_dielectric_constant": 13.5, "mean_born_charges_e": {"Al": 3.0, "O": -2.13, "Ti": 4.46, "Zr": 4.72}}, "run_times": ["r²SCAN+rVV10 relaxation, perturbation theory with a field and Allen–Feldman sums in our DFT code (100 atoms): 413 s on 16 vCPUs (AMD EPYC)."]}